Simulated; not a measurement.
{"formula": "CoGeOS", "space_group": "P2_1/m", "property": "dielectric response", "method": {"name": "r²SCAN+rVV10 finite displacements for the vibrations and the Born charges, by forces and Berry phases, and HSE06 perturbation theory for the electronic permittivity, at 0 K, in its magnetic order", "program": "dft", "known_error": "In our tests of this method on magnetic insulators in which HSE06 gave a value, most of them with a U, the electronic permittivity was typically 5% from the measured one (12 crystals, whose mean errors reached 10%), and the static one typically 7% (15, many measured at room temperature, whose mean errors reached 21%), but no tested crystal was made of layers or chains."}, "notes": ["Perturbation theory here doesn't take r²SCAN with spin, so the electronic permittivity is HSE06's, on the same structure.", "The indices and the reflectance, at normal incidence, hold well below the gap and above the vibrations, and the polarisability is by Clausius and Mossotti's relation. A single permittivity is a mean over directions, and the single index and the reflectance follow from the mean electronic permittivity. The principal indices are listed lowest first, and the birefringence is their spread.", "Tensors have x along a and y in the plane of a and b, and a Born tensor is that of the atom at its site's listed position, with a row for each direction of the field.", "The listed frequencies are harmonic, at Γ and transverse, with each degenerate set given once, and a negative one is imaginary. Stability away from Γ wasn't calculated.", "The remaining notes are on the crystal's structure and ground state.", "Without a U, the gap in r²SCAN+rVV10 of a compound with moments on an open d shell can be several times too narrow.", "r²SCAN+rVV10 can choose the wrong magnetic order, or give one to a crystal that really has none."], "caution": "Some of these results are doubtful; see the notes after them.", "structure": {"cell": {"a": 3.462, "b": 3.342, "c": 11.817, "beta": 92.03}, "sites": [["Co", "2e", 0.2149, 0.25, 0.0698], ["Ge", "2e", 0.7612, 0.25, 0.5921], ["O", "2e", 0.2504, 0.25, 0.5035], ["S", "2e", 0.2606, 0.25, 0.8815]], "relaxed_in": "r²SCAN+rVV10", "starting_structure": "a calculated one from the Open Quantum Materials Database"}, "values": {"static_permittivity": null, "electronic_permittivity": 6.83, "ionic_permittivity": null, "refractive_index": 2.61, "principal_refractive_indices": [2.098, 2.626, 3.032], "birefringence": 0.934, "reflectance_below_the_gap": 0.199, "electronic_polarisability_Å3_per_formula_unit": 10.8, "static_permittivity_tensor": null, "electronic_permittivity_tensor": [[6.89, 0, 0.01], [0, 9.19, 0], [0.01, 0, 4.4]], "born_charges_e": [{"site": "Co", "mean": 1.02, "tensor": [[1.82, 0, -0.77], [0, 0.74, 0], [-0.1, 0, 0.49]]}, {"site": "Ge", "mean": 2.59, "tensor": [[2.76, 0, -0.1], [0, 2.59, 0], [-0.03, 0, 2.42]]}, {"site": "O", "mean": -2.59, "tensor": [[-2.76, 0, 0.17], [0, -2.62, 0], [0, 0, -2.39]]}, {"site": "S", "mean": -1.01, "tensor": [[-1.82, 0, 0.71], [0, -0.71, 0], [0.13, 0, -0.51]]}], "infrared_active_frequencies_cm-1": [-26, 29, 45, 167, 171, 256, 263, 343, 578], "permittivity_that_each_adds": null, "other_optical_frequencies_cm-1": [93, 106, 139, 142, 178, 201, 207, 309, 326, 340, 573, 610], "highest_polar_longitudinal_frequency_cm-1": 637}, "ground_state": {"method": "r²SCAN+rVV10", "program": "dft", "energy_above_hull_meV_per_atom": 370, "magnetic_order": "antiferromagnetic"}, "notes_on_the_results": {"notes": ["Those differ slightly, which adds to the error of any difference between the runs, and can by itself fail a check.", "For one entry of the Born tensor of the site S, r²SCAN+rVV10 gives −0.71 e and HSE06 gives −3.39 e. So large a difference is rare in our runs, and either calculation's Born charges may be far off, as may any figure that rests on them.", "Light that passes straight through the layers has indices of 2.626 and 3.032, which differ by 0.406.", "The static permittivity is too unsure to count as a result. A vibration at Γ is imaginary, at 26i cm⁻¹, so in r²SCAN+rVV10 the crystal would distort, unless zero-point motion or heat holds it. The ions' response holds only at a minimum. Moving the atoms along the vibration at 26i cm⁻¹ would lower the space group to P2_1. From the electrons and the real vibrations alone, the static permittivity would be 15.3 along b, and from 5.48 to 17.1 in the plane of a and c, with a mean of 12.6.", "The lowest optical vibration's kinetic energy is 41% Ge, 31% Co and 19% S, and the highest one's 100% O.", "Where the gap without exact exchange is narrow or closed, as it is here, HSE06's electronic permittivity can be far off.", "Whether it has a gap depends on its magnetic state, since it is a metal in at least one other that was tried.", "The structure's symmetry forbids piezoelectricity.", "For comparison, the crystal was relaxed again and calculated wholly in PBEsol, with a U of 3.32 eV on Co, without dispersion forces. Its volume there is 16.5% smaller. Its gap on the k-mesh is then 1.03 eV. That gives a mean electronic permittivity of 11.99 and a static one of 30.4, with the lowest vibration at 62 cm⁻¹. That relaxation, and any run in PBEsol with phonons or Berry phases, count in this record's times, but not in its values.", "The remaining notes are on the crystal's structure and ground state.", "The crystal's relaxation began in space group P4/nmm with 8 atoms in the primitive cell, and didn't keep that symmetry."]}, "run_times": {"this_property": ["r²SCAN+rVV10 finite-difference Γ-point phonons with their ground state (16 atoms, 144 k-points, spin-polarised): 9.9 min on 16 vCPUs (AMD EPYC).", "r²SCAN+rVV10 single point with Berry-phase polarisation, 17 runs (16 atoms, 198 k-points, spin-polarised): 27 to 55 s each on 16 vCPUs (AMD EPYC), summing to 11 min.", "HSE06 single point (16 atoms, 36 k-points, spin-polarised): 80 s on 16 vCPUs (AMD EPYC).", "HSE06 DFPT permittivity and Born charges with their ground state (16 atoms, 36 k-points, further k-points of its own for the field's response, spin-polarised): 9.1 min on 32 vCPUs (AMD EPYC).", "r²SCAN+rVV10 finite-difference Γ-point phonons with their ground state (16 atoms, 560 k-points, spin-polarised): 2.4 h on 16 vCPUs (AMD EPYC).", "PBEsol+U single point, 8 runs (16 atoms, spin-polarised): from 8 s (24 k-points, light settings) to 25 s (40 k-points) on 4 vCPUs (AMD EPYC), summing to 2.1 min.", "PBEsol+U single point (16 atoms, 168 k-points, spin-polarised): 22 s on 16 vCPUs (AMD EPYC).", "PBEsol+U search for the lowest filling of the orbitals, 3 runs (16 atoms, spin-polarised, light settings): from 17 s to 7.6 min (both of those: 12 k-points) on 4 vCPUs (AMD EPYC), summing to 11 min.", "PBEsol+U relaxation, 5 runs (16 atoms): from 18 s (192 k-points, 6 steps) to 2.1 min (168 k-points, spin-polarised, 25 steps) on 16 vCPUs (AMD EPYC), summing to 4.6 min.", "PBEsol+U single point with band energies, 2 runs (16 atoms, 168 k-points, spin-polarised): 14 s (bands at 21 k-points) and 31 s (bands at 109 k-points) on 16 vCPUs (AMD EPYC).", "PBEsol+U DFPT Γ-point phonons, permittivity and Born charges with their ground state (16 atoms, 120 k-points, 1,440-point k-mesh for the field's response in a reduced basis, spin-polarised): 10 min on 32 vCPUs (AMD EPYC).", "Together these used 57 vCPU-hours."]}}